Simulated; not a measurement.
{"formula": "KCu4Sb2", "space_group": "R-3m", "property": "electric field gradients and quadrupole couplings", "method": {"name": "r²SCAN", "program": "dft", "known_error": "In our tests on 74 crystals, 83 quadrupole couplings of various elements lay typically 10% from the measured ones, and within 25% four times in five, though small ones can be far off."}, "notes": ["The gradients are for atoms at rest. Vzz is the tensor's principal value of largest size. A coupling is the size of eQVzz/h, for the isotope's tabulated quadrupole moment Q (Stone, IAEA, INDC(NDS)-0833, 2021). A site's number counts its element's sites in the structure's order.", "Spin–orbit coupling is left out, which can move the gradients at and beside Sb. In our tests it moved some heavy elements' by next to nothing, and Bi's in Bi₂Se₃ by over half."], "caution": "Some of these results are doubtful; see the notes after them.", "values": {"sites": {"K": {"Vzz_1e21_V_per_m2": -1.16, "asymmetry": 0.0, "isotope": "39K", "quadrupole_coupling_size_MHz": 1.69, "highest_NQR_line_MHz": 0.844}, "Cu1": {"Vzz_1e21_V_per_m2": 0.32, "asymmetry": 0.0, "Vzz_axis": "along c (towards a neighbouring Sb)", "isotope": "63Cu", "quadrupole_coupling_size_MHz": 1.7, "highest_NQR_line_MHz": 0.852}, "Cu2": {"Vzz_1e21_V_per_m2": 2.78, "asymmetry": 0.0, "Vzz_axis": "along c (towards a neighbouring Cu)", "isotope": "63Cu", "quadrupole_coupling_size_MHz": 14.8, "highest_NQR_line_MHz": 7.39}, "Sb": {"Vzz_1e21_V_per_m2": -6.19, "asymmetry": 0.0, "isotope": "121Sb", "quadrupole_coupling_size_MHz": 81.3, "highest_NQR_line_MHz": 24.4}}}, "structure": {"cell": {"a": 4.264, "c": 27.53}, "sites": [["K", "3a", 0, 0, 0], ["Cu", "6c", 0, 0, 0.1442], ["Cu", "6c", 0, 0, 0.454], ["Sb", "6c", 0, 0, 0.2411]], "relaxed_in": "r²SCAN", "starting_structure": "a calculated one from the Materials Project"}, "ground_state": {"method": "r²SCAN", "program": "dft", "energy_above_hull_meV_per_atom": 6, "magnetic_order": "none"}, "notes_on_the_results": {"notes": ["By Löwdin's projections, Cu1's d orbitals hold 9.80 electrons, and dxy + dx²−y² − (dxz + dyz)/2 − dz² is 0.00, with z along the axis of Vzz; Cu2's d orbitals hold 9.79 electrons, and dxy + dx²−y² − (dxz + dyz)/2 − dz² is −0.06, with z along the axis of Vzz. These counts move charge from anions to cations, so they compare only between sites with like neighbours, and to about 0.03 electron. A positive imbalance makes Vzz more positive, but uneven p orbitals, which aren't counted, often outweigh it.", "At K and Sb, a coarser mesh of k-points may change the gradient by up to a quarter, or by 0.04 × 10²¹ V/m² where it is small."]}, "run_times": {"this_property": ["r²SCAN single point with electric field gradients (7 atoms, 3,267 k-points): 16 s on 16 vCPUs (AMD EPYC).", "r²SCAN single point with electric field gradients (7 atoms, 1,350 k-points): 24 s on 4 vCPUs (AMD EPYC).", "r²SCAN single point (7 atoms, 722 k-points): 16 s on 4 vCPUs (AMD EPYC).", "Together these used 6.9 vCPU-minutes."]}}